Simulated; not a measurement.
{"formula": "Zr2Co15Ni2", "space_group": "R-3m", "property": "relaxed structure and formation energy", "method": {"name": "r²SCAN", "program": "dft", "known_error": "On magnetic metals in our tests, it missed measured formation enthalpies by 0.08 eV per atom and volumes by 2% on average. Its competing phases and elements may have used any of our builds. Put on one zero, their energies agreed within 0.13 meV per atom in nine of ten, but about one magnetic run in fifty ended in another state."}, "notes": ["A learned potential took the relaxation's first steps, and DFT finished it. No distortion of lower symmetry was looked for, except any that an order of spins or orbitals brings, so the crystal may be unstable against one.", "The hull is built from a list of measured and predicted phases of these elements, in the same method. Most of those were relaxed by a learned potential and then loosely by DFT, which in a few left the potential's cell as it was.", "In our tests the cohesive energies of 22 transition metals missed by 0.4 eV per atom on average, and a compound carries its elements' errors in proportion.", "The states at the Fermi level are averaged over about 0.1 eV.", "A label such as Co1 counts that element's sites, in the structure's order.", "The formation energy is relative to ω-Zr (lower in r²SCAN than its usual form), ferromagnetic fcc Co (lower in r²SCAN than its usual form) and ferromagnetic fcc Ni.", "Our list of phases has no other structure of this formula, so none was compared.", "r²SCAN puts the magnetic metals Cr, Fe and Co too low in energy beside many of their compounds, so one that has been made can seem unstable, most of all where that element is among its competing phases. In our tests, the formation energies of CoSb, Co₂P, Zr₂Co, HfCo₂, FeGe, FeSi and Cr₃Si lay about 0.1 to 0.2 eV per atom above measured ones, but those of Pt's alloys with Cr or Fe (CrPt₃, FePt, FePt₃ and Fe₃Pt) lay about as far below.", "r²SCAN can give a metal moments that are too large, or that the real one lacks, and can choose the wrong order."], "structure": {"cell": {"a": 8.137, "c": 11.989}, "sites": [["Zr", "6c", 0, 0, 0.3347], ["Co", "9d", 0.5, 0, 0.5], ["Co", "18f", 0.2981, 0, 0], ["Co", "18h", 0.1652, 0.8348, 0.4876], ["Ni", "6c", 0, 0, 0.0997]], "relaxed_in": "r²SCAN", "before_relaxation": {"source": "a calculated one from the Alexandria database", "space_group": "R-3m", "cell": {"a": 8.205, "c": 11.904}, "sites": [["Zr", "6c", 0, 0, 0.3409], ["Co", "9d", 0.5, 0, 0.5], ["Co", "18f", 0.2909, 0, 0], ["Co", "18h", 0.1645, 0.8355, 0.483], ["Ni", "6c", 0, 0, 0.1043]]}}, "values": {"formation_energy_eV_per_atom": -0.073, "energy_above_hull_meV_per_atom": 55, "cohesive_energy_eV_per_atom": 4.89, "band_gap_eV": 0.0, "states_at_fermi_level_per_eV_per_atom": 0.78, "unenhanced_sommerfeld_coefficient_mJ_per_K2_per_mol_of_atoms": 1.84, "density_g_per_cm3": 8.58, "volume_Å3_per_atom": 12.06, "magnetic_order": "ferromagnetic", "kind_of_order_is_decided_in_this_method": true, "net_moment_μB_per_formula_unit": 25.37, "dimensions_of_bonding": 3, "is_polar": false, "nearest_neighbours_Å": {"Co–Co": 2.35, "Ni–Ni": 2.39, "Zr–Ni": 2.82}, "neighbours": {"Zr": "1 Ni at 2.82 Å and 18 Co at 2.87 to 3.16 Å", "Co1": "8 Co (4 at 2.35 and 4 at 2.36 Å), 2 Ni at 2.48 Å and 2 Zr at 3.09 Å [icosahedron]", "Co2": "8 Co at 2.35 to 2.48 Å, 2 Ni at 2.70 Å and 2 Zr at 2.87 Å", "Co3": "8 Co at 2.35 to 2.48 Å, 1 Ni at 2.55 Å and 3 Zr (1 at 2.96, 1 at 3.02 and 1 at 3.16 Å) [distorted icosahedron]", "Ni": "1 Ni at 2.39 Å, 12 Co (3 at 2.48, 3 at 2.55 and 6 at 2.70 Å) and 1 Zr at 2.82 Å"}, "shortest_distances_of_other_pairs_Å": {"Zr–Zr": 3.96}, "lowest_mixture_of_other_formulas": [{"formula": "Co", "share_of_atoms": 0.52}, {"formula": "Zr6Co23", "space_group": "Fm-3m", "share_of_atoms": 0.339, "formation_energy_eV_per_atom": -0.195, "structure_is_from": "the Materials Project"}, {"formula": "ZrNi3", "space_group": "P6_3/mmc", "share_of_atoms": 0.14, "formation_energy_eV_per_atom": -0.441, "structure_is_from": "the Materials Project"}], "energy_above_that_mixture_meV_per_atom": 55}, "run_times": {"relaxation_and_ground_state": ["The learned potential PET-OMat, first guess at the structure, which DFT may not use (19 atoms): 9 s on 4 vCPUs (Intel Xeon).", "r²SCAN single point (19 atoms, 50 k-points, spin-polarised): 2.4 min on 4 vCPUs (Intel Xeon).", "r²SCAN relaxation, 4 runs (spin-polarised): from 29 s (19 atoms, 175 k-points, 7 steps) to 1.9 min (38 atoms, 108 k-points, 7 steps) on 16 vCPUs, summing to 4.4 min.", "r²SCAN single point (19 atoms, 200 k-points, light settings): 25 s on 4 vCPUs (Intel Xeon).", "r²SCAN single point, 14 runs (spin-polarised): from 9 s (19 atoms, 200 k-points, light settings) to 2.7 min (38 atoms, 100 k-points, light settings) on 16 vCPUs, summing to 14 min.", "r²SCAN single point with band energies (19 atoms, 500 k-points, bands at 110 k-points, spin-polarised): 30 s on 16 vCPUs (AMD EPYC).", "Together these used 5.1 vCPU-hours."]}}